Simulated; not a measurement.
{"formula": "Ho2ReC2", "space_group": "Pnma", "property": "relaxed structure and formation energy", "method": {"name": "r²SCAN", "program": "our DFT code", "known_error": "On compounds of trivalent lanthanides with 4f in the core in our tests, it missed measured volumes by 1.5% and five formation enthalpies by 0.1 eV per atom on average. Its competing phases and elements may have used any of our builds. Put on one zero, their energies agreed within 0.13 meV per atom in nine of ten, but about one magnetic run in fifty ended in another state."}, "notes": ["A learned potential took the relaxation's first steps, and DFT finished it. No distortion of lower symmetry was looked for, except any that an order of spins or orbitals brings, so the crystal may be unstable against one.", "The values with spin–orbit coupling rest on a further run, with no atom moved. All the others leave it out. In our tests on six compounds, our DFT code and VASP differed by 0.01 eV per atom on average in the coupling's effect on the formation energy. The coupling's change in the states at the Fermi level is from a coarse mesh of k-points, which in our tests left it up to 0.06 per eV per atom off.", "The hull is built from a list of measured and predicted phases of these elements, in the same method. Most of those were relaxed by a learned potential and then loosely by DFT, which in a few left the potential's cell as it was.", "The states at the Fermi level are averaged over about 0.1 eV.", "A label such as Ho1 counts that element's sites, in the structure's order.", "Our list of phases has no other structure of this formula, so none was compared.", "Ho is calculated as trivalent, with its 4f electrons held in the core, so their moment and levels are left out. Its PAW file is pslibrary's, regenerated with an added f projector that was set by agreement with VASP.", "Holding 4f in the core leaves false steps in formation energy from one lanthanide to the next. The energy above the hull mostly cancels these steps. A frozen 4f shell overstates the lanthanides' contraction.", "Its values with spin–orbit coupling are our DFT code's without it, plus the changes that VASP finds in r²SCAN, since our DFT code can't add it with our PAW files that hold 4f electrons in the core."], "structure": {"cell": {"a": 6.526, "b": 5.073, "c": 9.798}, "sites": [["Ho", "4c", 0.0334, 0.25, 0.216], ["Ho", "4c", 0.1793, 0.25, 0.5565], ["Re", "4c", 0.2202, 0.25, 0.8662], ["C", "4c", 0.3225, 0.25, 0.049], ["C", "4c", 0.4528, 0.25, 0.7409]], "relaxed_in": "r²SCAN", "before_relaxation": {"source": "a calculated one from the Materials Project", "space_group": "Pnma", "cell": {"a": 6.539, "b": 5.074, "c": 9.807}, "sites": [["Ho", "4c", 0.034, 0.25, 0.2152], ["Ho", "4c", 0.1784, 0.25, 0.5571], ["Re", "4c", 0.2198, 0.25, 0.8665], ["C", "4c", 0.323, 0.25, 0.0497], ["C", "4c", 0.4522, 0.25, 0.741]]}}, "values": {"formation_energy_eV_per_atom": -0.592, "energy_above_hull_meV_per_atom": 0, "band_gap_eV": 0.0, "states_at_fermi_level_per_eV_per_atom": 0.37, "unenhanced_sommerfeld_coefficient_mJ_per_K2_per_mol_of_atoms": 0.86, "density_g_per_cm3": 11.06, "volume_Å3_per_atom": 16.22, "magnetic_order_without_4f_moments": "none", "formation_energy_with_spin_orbit_eV_per_atom": -0.576, "band_gap_with_spin_orbit_eV": 0.0, "states_at_fermi_level_with_spin_orbit_per_eV_per_atom": 0.38, "dimensions_of_bonding": 3, "is_polar": false, "nearest_neighbours_Å": {"Re–C": 1.91, "Ho–C": 2.47}, "neighbours": {"Ho1": "4 C (1 at 2.50, 2 at 2.55 and 1 at 2.68 Å), 5 Re (2 at 3.13, 2 at 3.34 and 1 at 3.64 Å) and 8 Ho at 3.33 to 3.65 Å", "Ho2": "5 C (1 at 2.47, 3 at 2.54 and 1 at 2.55 Å), 4 Re (1 at 3.05, 1 at 3.09 and 2 at 3.22 Å) and 8 Ho at 3.47 to 3.65 Å [1 more Re at 3.61 Å]", "Re": "3 C (1 at 1.91, 1 at 1.95 and 1 at 2.04 Å) and 8 Ho at 3.05 to 3.34 Å [distorted ReC₃ trigonal plane]", "C1": "1 Re at 1.91 Å and 5 Ho at 2.50 to 2.68 Å", "C2": "2 Re at 1.95 and 2.04 Å (172° apart) and 4 Ho (1 at 2.47, 1 at 2.54 and 2 at 2.55 Å)"}, "shortest_distances_of_other_pairs_Å": {"Re–Re": 3.98}, "lowest_mixture_of_other_formulas": [{"formula": "Ho3ReC3", "space_group": "Cmcm", "share_of_atoms": 0.778, "formation_energy_eV_per_atom": -0.576, "structure_is_from": "Alexandria"}, {"formula": "Ho2Re2C3", "space_group": "C2/m", "share_of_atoms": 0.156, "formation_energy_eV_per_atom": -0.471, "structure_is_from": "Alexandria"}, {"formula": "HoRe2", "space_group": "P6_3/mmc", "share_of_atoms": 0.067, "formation_energy_eV_per_atom": -0.292, "structure_is_from": "the Materials Project"}], "energy_above_that_mixture_meV_per_atom": -51}, "notes_on_the_results": {"notes": ["Through its 4 C, Ho1 shares edges with 4 Ho, and corners with 6 Ho (Ho–C–Ho 80 to 168°) and 6 Re. Through its 5 C, Ho2 shares edges with 6 Ho and 2 Re, and corners with 6 Ho (Ho–C–Ho 83 to 177°) and 3 Re. Through its 3 C, Re shares edges with 2 Ho, and corners with 9 Ho and 2 Re (Re–C–Re 172°).", "The formation energy is relative to hcp Ho (taken without spin, though weak 5d moments would lower that metal by about 20 meV per atom in r²SCAN with 4f frozen), hcp Re and graphite.", "The relaxed crystal is itself among the listed phases, one from the Materials Project, and the Materials Project or the COD lists a sample in its space group.", "No lower state came from starting with parallel or opposed spins."]}, "run_times": {"relaxation_and_ground_state": ["The learned potential PET-OMat, first guess at the structure, which DFT may not use (20 atoms): 11 s on 4 vCPUs (AMD EPYC).", "Our DFT code, r²SCAN single point, 11 runs (20 atoms): from 25 s to 5.1 min (both of those: 108 k-points, spin-polarised, light settings) on 4 vCPUs, summing to 17 min.", "Our DFT code, r²SCAN relaxation (20 atoms, 120 k-points, 5 steps): 30 s on 4 vCPUs (AMD EPYC 9R45).", "Our DFT code, r²SCAN single point with band energies (20 atoms, 140 k-points, bands at 150 k-points): 54 s on 4 vCPUs (Intel Xeon 6975P-C)."]}}